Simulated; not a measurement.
{"formula": "PdInTaO6", "space_group": "P4_2nm", "property": "band gap", "method": {"name": "HSE06, without phonons or spin–orbit coupling, but for the values that name the coupling", "program": "dft", "known_error": "We have no test on such crystals, and in our tests on nine compounds of Pd, Pt or Ir without moments, none an oxide, fluoride or chloride, HSE06 missed the measured gap by 0.3 eV on average, either way."}, "notes": ["The change that spin–orbit coupling makes to the gap is from HSE06 made self-consistent with it."], "structure": {"cell": {"a": 4.725, "c": 9.458}, "sites": [["Pd", "2a", 0, 0, 0], ["In", "2a", 0, 0, 0.3325], ["Ta", "2a", 0, 0, 0.6628], ["O", "4c", 0.182, 0.182, 0.8305], ["O", "4c", 0.2001, 0.2001, 0.1575], ["O", "4c", 0.2031, 0.2031, 0.5123]], "relaxed_in": "r²SCAN", "starting_structure": "a calculated one from the Alexandria database"}, "values": {"band_gap_eV": 2.46, "gap_type": "indirect", "valence_top_at": "A", "conduction_bottom_at": "Γ", "least_direct_gap_eV": 2.61, "least_direct_gap_at": "Γ", "band_gap_with_spin_orbit_eV": 2.48, "least_direct_gap_with_spin_orbit_eV": 2.63}, "ground_state": {"method": "r²SCAN", "program": "dft", "energy_above_hull_meV_per_atom": 87, "band_gap_eV": 1.2, "band_gap_with_spin_orbit_eV": 1.21, "magnetic_order": "none"}, "run_times": {"this_property": ["HSE06 single point with band energies, 2 runs (18 atoms): 13 s (16 k-points, bands at 1 k-point) and 39 s (64 k-points, bands at 2 k-points) on 16 vCPUs (AMD EPYC).", "HSE06+SOC single point with band energies (18 atoms, 16 k-points, bands at 1 k-point): 81 s on 16 vCPUs (AMD EPYC).", "Together these used 35 vCPU-minutes."]}}